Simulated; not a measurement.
{"formula": "V2RhPt9", "space_group": "P4/mmm", "property": "relaxed structure and formation energy", "method": {"name": "r²SCAN", "program": "our DFT code", "known_error": "On magnetic metals in our tests, it missed measured formation enthalpies by 0.08 eV per atom and volumes by 2% on average. Its competing phases and elements may have used any of our builds. Put on one zero, their energies agreed within 0.13 meV per atom in nine of ten, but about one magnetic run in fifty ended in another state."}, "notes": ["A learned potential took the relaxation's first steps, and DFT finished it. No distortion of lower symmetry was looked for, except any that an order of spins or orbitals brings, so the crystal may be unstable against one.", "The values with spin–orbit coupling rest on a further run, with no atom moved and the spins started along c. All the others leave it out. In our tests on six compounds, our DFT code and VASP differed by 0.01 eV per atom on average in the coupling's effect on the formation energy.", "The hull is built from a list of measured and predicted phases of these elements, in the same method. Most of those were relaxed by a learned potential and then loosely by DFT, which in a few left the potential's cell as it was.", "In our tests the cohesive energies of 22 transition metals missed by 0.4 eV per atom on average, and a compound carries its elements' errors in proportion.", "The states at the Fermi level are averaged over about 0.1 eV.", "A label such as Pt1 counts that element's sites, in the structure's order.", "The formation energy is relative to bcc V, fcc Rh and fcc Pt.", "Our list of phases has no other structure of this formula, so none was compared.", "r²SCAN can give a metal moments that are too large, or that the real one lacks, and can choose the wrong order."], "caution": "Some of these results are doubtful; see the notes after them.", "values": {"formation_energy_eV_per_atom": -0.359, "energy_above_hull_meV_per_atom": 32, "cohesive_energy_eV_per_atom": 5.85, "band_gap_eV": 0.0, "states_at_fermi_level_per_eV_per_atom": 1.08, "unenhanced_sommerfeld_coefficient_mJ_per_K2_per_mol_of_atoms": 2.55, "density_g_per_cm3": 18.31, "volume_Å3_per_atom": 14.81, "magnetic_order": "ferromagnetic", "kind_of_order_is_decided_in_this_method": false, "net_moment_μB_per_formula_unit": 1.45, "formation_energy_with_spin_orbit_eV_per_atom": -0.348, "band_gap_with_spin_orbit_eV": 0.0, "states_at_fermi_level_with_spin_orbit_per_eV_per_atom": 1.1, "dimensions_of_bonding": 3, "is_polar": false, "nearest_neighbours_Å": {"V–Pt": 2.69, "Pt–Pt": 2.74, "Rh–Pt": 2.75}, "neighbours": {"V": "12 Pt (4 at 2.69, 4 at 2.76 and 4 at 2.79 Å) [cuboctahedron]", "Rh": "12 Pt (4 at 2.75 and 8 at 2.79 Å) [cuboctahedron]", "Pt1": "4 Rh at 2.75 Å and 8 Pt at 2.79 Å [cuboctahedron]", "Pt2": "8 Pt (4 at 2.74 and 4 at 2.75 Å) and 4 V at 2.79 Å [cuboctahedron]", "Pt3": "8 Pt at 2.74 Å and 4 V at 2.76 Å [cuboctahedron]", "Pt4": "2 V at 2.69 Å, 8 Pt (2 at 2.74, 4 at 2.75 and 2 at 2.79 Å) and 2 Rh at 2.79 Å [cuboctahedron]"}, "shortest_distances_of_other_pairs_Å": {"V–Rh": 3.86, "V–V": 3.89, "Rh–Rh": 3.89}, "lowest_mixture_of_other_formulas": [{"formula": "VPt5", "space_group": "Cmmm", "share_of_atoms": 0.688, "formation_energy_eV_per_atom": -0.39, "structure_is_from": "Alexandria"}, {"formula": "VRh4Pt4", "space_group": "I4/mmm", "share_of_atoms": 0.188, "formation_energy_eV_per_atom": -0.308, "structure_is_from": "our own calculations"}, {"formula": "VPt3", "space_group": "Pm-3m", "share_of_atoms": 0.125, "formation_energy_eV_per_atom": -0.524, "structure_is_from": "the Materials Project"}], "energy_above_that_mixture_meV_per_atom": 32}, "structure": {"cell": {"a": 3.895, "c": 11.718}, "sites": [["V", "2g", 0, 0, 0.3291], ["Rh", "1a", 0, 0, 0], ["Pt", "1c", 0.5, 0.5, 0], ["Pt", "2e", 0, 0.5, 0.5], ["Pt", "2h", 0.5, 0.5, 0.3354], ["Pt", "4i", 0, 0.5, 0.1711]], "relaxed_in": "r²SCAN", "before_relaxation": {"source": "a calculated one from the Alexandria database", "space_group": "P4/mmm", "cell": {"a": 3.923, "c": 11.773}, "sites": [["V", "2g", 0, 0, 0.3274], ["Rh", "1a", 0, 0, 0], ["Pt", "1c", 0.5, 0.5, 0], ["Pt", "2e", 0, 0.5, 0.5], ["Pt", "2h", 0.5, 0.5, 0.3364], ["Pt", "4i", 0, 0.5, 0.1731]]}}, "notes_on_the_results": {"notes": ["The magnetic order is undecided, since the lowest states are too close to rank with confidence."]}, "run_times": {"relaxation_and_ground_state": ["The learned potential PET-OMat, first guess at the structure, which DFT may not use (12 atoms): 12 s on 4 vCPUs (AMD EPYC).", "Our DFT code, r²SCAN single point, 2 runs (12 atoms, spin-polarised): 43 s (50 k-points) and 2.0 min (243 k-points, light settings) on 4 vCPUs (Intel Xeon).", "Our DFT code, r²SCAN relaxation, 4 runs (12 atoms, spin-polarised): from 15 s (200 k-points, 4 steps) to 73 s (486 k-points, 4 steps) on 16 vCPUs, summing to 2.1 min.", "Our DFT code, r²SCAN single point, 6 runs (12 atoms, light settings): from 19 s (243 k-points) to 47 s (243 k-points, spin-polarised) on 4 vCPUs (Intel Xeon), summing to 3.0 min.", "Our DFT code, r²SCAN single point, 15 runs (spin-polarised): from 16 s (24 atoms, 100 k-points, light settings) to 2.1 min (24 atoms, 294 k-points) on 16 vCPUs, summing to 8.2 min.", "Our DFT code, r²SCAN single point with band energies (12 atoms, 588 k-points, bands at 126 k-points, spin-polarised): 21 s on 16 vCPUs (AMD EPYC).", "Our DFT code, r²SCAN single point with density of states (12 atoms, 128 k-points, 1,024-point k-mesh for the density of states, spin-polarised): 16 s on 16 vCPUs (AMD EPYC).", "Our DFT code, r²SCAN+SOC single point with density of states (12 atoms, 128 k-points, 1,024-point k-mesh for the density of states): 1.8 min on 16 vCPUs (Intel Xeon).", "Together these used 3.8 vCPU-hours."]}}